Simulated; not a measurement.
{"formula": "Rh2O3", "space_group": "R-3c", "property": "an insulator's quasiparticle gap, with spin–orbit coupling", "method": {"name": "G₀W₀ with spin–orbit coupling, starting from the crystal as relaxed in r²SCAN", "program": "dft", "run_in": "G₀W₀ with spin–orbit coupling", "as_run": ["G₀W₀ from r²SCAN, by the DFT code, on the structure that r²SCAN relaxed in the DFT code, with the screening's full dependence on frequency and without phonons. Each band edge is then moved as spin–orbit coupling moves it in r²SCAN."], "by_quantity": ["band gap, least direct gap: G₀W₀ from r²SCAN, plus r²SCAN's shift by spin–orbit coupling"], "in_general": "One step of many-body perturbation theory corrects the band edges, usually r²SCAN's. With elements beyond Ni, each then moves as spin–orbit coupling moves it in r²SCAN. Excitons and phonons are left out. On 23 heavy-atom crystals it missed measured gaps by 0.2 eV on average and 0.9 at worst, mostly too wide. Beyond those, CsF's was 0.8 too narrow. Copper's filled d levels make gaps about 1 eV too narrow, probably partly because our basis is incomplete. The DFT code calculates the quasiparticle levels, and r²SCAN's with and without the coupling. Our own scripts extrapolate the first in plane waves and k-points, interpolate them onto the crystal's denser bands, and add the coupling's effect.", "caveats": ["No parameter was fitted to measurement, but r²SCAN is G₀W₀'s usual start here because it came nearest to measured gaps in tests, which may have included this crystal."]}, "notes": ["G₀W₀ from r²SCAN, by the DFT code, on the structure that r²SCAN relaxed in the DFT code, with the screening's full dependence on frequency and without phonons. Each band edge is then moved as spin–orbit coupling moves it in r²SCAN."], "structure": {"cell": {"a": 5.139, "c": 13.879}, "sites": [["Rh", "12c", 0, 0, 0.151], ["O", "18e", 0.2998, 0, 0.25]], "relaxed_in": "r²SCAN", "starting_structure": "a calculated one from the Materials Project"}, "values": {"band_gap_by_G₀W₀_plus_r²SCAN's_shift_by_spin–orbit_coupling_in_eV": 1.63, "least_direct_gap_by_G₀W₀_plus_r²SCAN's_shift_by_spin–orbit_coupling_in_eV": 1.79, "excess_of_the_least_direct_gap_over_the_band_gap_by_G₀W₀_plus_r²SCAN's_shift_by_spin–orbit_coupling_in_eV": 0.16}, "notes_on_the_results": {"notes": ["Band gap in G₀W₀, with spin–orbit coupling: 1.63 eV, indirect, from Γ to the zone-boundary point k = (0, 0.5, 1). The least direct gap is 1.79 eV, at a point near k = (0, 0.27, 0.36). Here k is in the reciprocal axes of the conventional cell. Without the coupling the band gap is 1.62 eV. The steps and the error that follow are of that gap.", "In r²SCAN, G₀W₀'s two edge states lie 0.98 eV apart. With bare exact exchange in place of r²SCAN's exchange and correlation they would lie 10.8 eV apart, so screening takes back 9.2 eV. The quasiparticles' weights Z are 0.70 at the top and 0.71 at the bottom.", "Convergence: 128 k-points, with the screening and the empty bands cut off at 100 eV, give an unconverged 1.46 eV. Extrapolating the mesh, from 64 and 128 points, changes that by 0.00 eV. Extrapolating the basis, by runs with harder PAW files and cutoffs of up to 400 eV on a coarser mesh, and by a remainder that is fitted to higher cutoffs in small cells, changes it by +0.16 eV. The numerical error is about ±0.06 eV, mostly from the basis."], "on_the_method": {"caveats": ["The numerical error is about ±0.06 eV, mostly from the basis."], "uncertainty_of_the_calculation": {"band gap": "0.06 eV"}}}, "run_times": {"this_calculation": ["G₀W₀@r²SCAN quasiparticle energies with their ground state, 5 runs (10 atoms): from 6 s (4 k-points, 292 bands, 100 eV screening cutoff) to 17 min (4 k-points, 1,974 bands, 400 eV screening cutoff) on 4 vCPUs (Intel Xeon), summing to 25 min.", "G₀W₀@r²SCAN quasiparticle energies with their ground state (10 atoms, 128 k-points, 292 bands, 100 eV screening cutoff): 3.2 min on 16 vCPUs (AMD EPYC).", "r²SCAN single point with band energies, 2 runs (10 atoms, 6×6×6 k-mesh): 6 s (bands at 21 k-points) and 8 s (bands at 1 k-point) on 4 vCPUs (Intel Xeon).", "r²SCAN+SOC single point with band energies (10 atoms, 162 k-points, with a search for the band edges over many further k-points): 85 s on 16 vCPUs (Intel Xeon).", "Together these used 2.9 vCPU-hours."]}}